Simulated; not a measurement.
{"formula": "ZnCrTeO6", "space_group": "P-31c", "property": "a calculation that gave no result", "of": {"calculation": "the phonons' Boltzmann equation", "settings": {"functional": "r2SCAN", "temperature": 300, "grain": 100}}, "method": {"name": "the phonons' Boltzmann equation, for the crystal as relaxed in r²SCAN", "program": "dft"}, "notes": ["The remaining notes are on the crystal's structure and ground state.", "r²SCAN can choose the wrong magnetic order, or give one to a crystal that really has none."], "caution": "Some of these results are doubtful; see the notes after them.", "structure": {"cell": {"a": 5.012, "c": 8.952}, "sites": [["Zn", "2b", 0, 0, 0], ["Cr", "2c", "1/3", "2/3", 0.25], ["Te", "2d", "2/3", "1/3", 0.25], ["O", "12i", 0.0026, 0.3572, 0.134]], "relaxed_in": "r²SCAN", "starting_structure": "a calculated one from the Alexandria database"}, "ground_state": {"method": "r²SCAN", "program": "dft", "energy_above_hull_meV_per_atom": 62, "magnetic_order": "ferromagnetic"}, "notes_on_the_results": {"notes": ["The conductivity isn't settled, since the fitted force constants miss the cubic forces by 33.2%, where the limit is 25%. That is a failure of the fit, which in a magnet or a metal can come of the electrons changing their state as the atoms move.", "The remaining notes are on the crystal's structure and ground state.", "A distortion to a lower symmetry strains the crystal by up to 1.3% and shifts atoms by up to 0.08 Å, which is averaged out in the structure that is given.", "Without a U, the gap in r²SCAN of a compound with moments on an open d shell can be several times too narrow."]}, "run_times": {"this_calculation": ["Drawing of randomly displaced supercells: 3 s on 4 vCPUs (AMD EPYC).", "r²SCAN single point, 82 runs (spin-polarised): from 52 s (54 atoms, 3×3×3 k-mesh) to 7.8 min (90 atoms, 48 k-points) on 16 vCPUs, summing to 3.9 h.", "PBEsol+U single point, 10 runs (18 atoms, spin-polarised): from 9 s (30 k-points, light settings) to 24 s (48 k-points) on 4 vCPUs (AMD EPYC), summing to 2.5 min.", "PBEsol+U single point (18 atoms, 240 k-points, spin-polarised): 18 s on 16 vCPUs (AMD EPYC).", "PBEsol+U search for the lowest filling of the orbitals, 2 runs (18 atoms, 18 k-points, spin-polarised, light settings): 8 to 82 s each on 4 vCPUs (AMD EPYC).", "PBEsol+U relaxation, 2 runs (18 atoms, spin-polarised): 16 s (180 k-points, 2 steps) and 19 s (108 k-points, 9 steps) on 16 vCPUs (AMD EPYC).", "PBEsol+U single point with band energies, 3 runs (18 atoms, 180 k-points, spin-polarised): from 13 s (bands at 15 k-points) to 27 s (bands at 175 k-points) on 16 vCPUs (AMD EPYC), summing to 63 s.", "PBEsol+U DFPT permittivity and Born charges with their ground state (18 atoms, 180 k-points, further k-points of its own for the field's response, spin-polarised): 2.4 min on 16 vCPUs (AMD EPYC).", "phono3py, harmonic phonons, after a fit of force constants to given forces (18 atoms, 405 q-points): 59 s on 16 vCPUs (Intel Xeon).", "Together these used 64 vCPU-hours."]}}